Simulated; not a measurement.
{"formula": "Ti6RhZn", "space_group": "Pm-3", "property": "magnetic ground state among collinear orders", "method": {"name": "r²SCAN", "program": "dft", "known_error": "On metals with no moment on V to Ni or in an f shell in our tests, it told rightly whether a magnet has a net moment or is an antiferromagnet in 4 of 7, gave moments to 7 of 18 that have no magnetic order, and made weak magnets' moments several times too large. Its competing phases and elements may have used any of our builds. Put on one zero, their energies agreed within 0.13 meV per atom in nine of ten, but about one magnetic run in fifty ended in another state."}, "notes": ["The moments are spins alone, and a site's is that within a sphere whose radius is about 0.4 of its atom's shortest bond."], "caution": "Some of these results are doubtful; see the notes after them.", "structure": {"cell": {"a": 5.034}, "sites": [["Ti", "6f", 0.2506, 0, 0.5], ["Rh", "1a", 0, 0, 0], ["Zn", "1b", 0.5, 0.5, 0.5]], "relaxed_in": "r²SCAN", "starting_structure": "a calculated one from the Alexandria database"}, "values": {"magnetic_order": "ferromagnetic", "kind_of_order_is_decided_in_this_method": false, "net_moment_μB_per_formula_unit": 3.78, "magnetisation_T": 0.35, "site_moments_μB": {"Ti": 0.46, "Rh": -0.08}, "spin_polarisation_at_fermi_level_percent": -16, "list_of_orders": [{"order": "parallel spins", "energy_meV_per_magnetic_atom": 0}, {"order": "spins opposed in half of the Ti–Ti pairs at 2.52 Å and half at 3.08 Å", "energy_meV_per_magnetic_atom": 0.7}, {"order": "spins opposed in 1/6 of the Ti–Ti pairs at 2.52 Å and 2/3 at 3.08 Å", "energy_meV_per_magnetic_atom": 4.6}, {"order": "spins opposed in none of the Ti–Ti pairs at 2.52 Å and 2/3 at 3.08 Å", "energy_meV_per_magnetic_atom": 7.8}]}, "ground_state": {"method": "r²SCAN", "program": "dft", "energy_above_hull_meV_per_atom": 42}, "notes_on_the_results": {"notes": ["By their coarse meshes of k-points, the list's energies can be several meV off.", "The polarisation is averaged over about 0.1 eV, and is negative since it favours the minority spin.", "The crystal's relaxation began in space group R-3 with 8 atoms in the primitive cell, and ended within 0.03 Å of the higher symmetry of space group Pm-3.", "The magnetic order is undecided, since the lowest states are too close to rank with confidence. One of them has opposed spins and no net moment, and the values are for another. DFT often gives a metal weak moments that the real one lacks, so this one's may not be real.", "This is the lowest state found from 13 collinear starts. The list's distances and energies, per Ti, are from rougher runs with fewer k-points, on the structure relaxed from parallel spins. With the two compared states relaxed and with the full k-points, the best other state lies 0.6 meV per Ti higher. The list leaves out further states, from +14.2 up."]}}